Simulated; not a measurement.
{"formula": "Au3SnP7", "space_group": "P2_1/m", "property": "point defect", "of": {"defect": "As on P's site", "site": ["P", "2e", 0.2635, 0.25, 0.7146]}, "method": {"name": "r²SCAN supercell at one k-point, searched from several starting structures in PBEsol, corrected for its size, and set against HSE06's band edges", "program": "VASP 6.6.1, with our DFT code for the band edges and the permittivity, and pydefect 0.10.1 for the correction"}, "notes": ["An electron that might trap itself beside it wasn't sought. Only the nearest neighbours are listed, so longer bonds may be left out."], "caution": "The crystal's structure or ground state is in some doubt; see the notes after the results.", "values": {"host_band_gap_eV": 0.47, "stable_charges": [0], "transition_levels": [], "formation_energy_with_fermi_level_at_valence_band_top_eV": {"0": 0.14}, "formation_energy_with_fermi_level_in_mid_gap_eV": 0.14, "growth_for_these_energies": {"favours_the_defect": "most", "chemical_potentials_from_elements_at_0_K_eV": {"As": 0.0, "P": -0.06}, "in_equilibrium_with": ["solid Au₂P₃ from the Materials Project", "solid SnAs₂ (structure by analogy)", "solid SnAs₃ (structure by analogy)"]}}, "structure": {"cell": {"a": 6.331, "b": 11.06, "c": 6.449, "beta": 108.72}, "sites": [["Au", "2e", 0.0715, 0.25, 0.3157], ["Au", "4f", 0.3146, 0.6, 0.6881], ["Sn", "2e", 0.69, 0.25, 0.9585], ["P", "2e", 0.2635, 0.25, 0.7146], ["P", "4f", 0.1653, 0.0788, 0.8337], ["P", "4f", 0.2004, 0.5882, 0.2908], ["P", "4f", 0.2812, 0.0917, 0.195]], "relaxed_in": "r²SCAN", "starting_structure": "a calculated one from the Materials Project"}, "ground_state": {"method": "r²SCAN", "program": "our DFT code", "energy_above_hull_meV_per_atom": 0, "magnetic_order": "none"}, "notes_on_the_results": {"notes": ["Charges from +2 to −2 were calculated, in a supercell of 66 atoms whose images lie 10.4 Å apart. There, at one mean-value k-point, away from Γ, VASP relaxed 17 defect structures with PBEsol, and then, with r²SCAN, the best at each charge that the defect held. A relaxation stops, often at its first step in the second functional, once it is predicted to gain under 4 meV more in the first or 8 meV in the second, and that gain is counted. One that runs out of steps may have up to 50 meV left. The size correction (after Kumagai and Oba) uses a static permittivity of 16.7 to 19.2 by axis, from our DFT code's perturbation theory with r²SCAN. That functional gives this crystal a direct gap of only 0.41 eV, so the permittivity is a rough one, from a coarse k-mesh that avoids the points of high symmetry. Of three sites it is on the one that is lowest at a charge of 0, by 0.08 and 0.12 eV in PBEsol. Its other charges were started only there, and on another site its levels may differ. Of the four sites that P has, only three were calculated.", "Aligned by the mean electrostatic potential, HSE06's valence-band top lies 0.25 eV below r²SCAN's, and its conduction-band bottom 0.09 eV above r²SCAN's, whose gap is 0.13 eV with the supercell's settings. These values leave out spin–orbit coupling, which widens the ground state's gap by 0.02 eV. Unless it is said below, a deep level stays put while those edges move, so its depth changes by that edge's shift.", "The defect is neutral at every Fermi level, with no level in the gap.", "At a charge of 0, it has 2 P at 2.32 Å, 1 Au at 2.56 Å and 1 Sn at 2.71 Å, where P had 2 P at 2.21 Å, 1 Au at 2.47 Å and 1 Sn at 2.65 Å.", "The remaining notes are on the crystal's structure and ground state.", "In r²SCAN, a gap as narrow as this crystal's is often half the real one, or less."], "on_the_method": {"known_error": "This sort of defect wasn't checked systematically, but donors' levels deeper than 0.1 eV were 0.4 eV from measured ones on average, and anion vacancies' 0.6 eV; formation energies were 0.5 eV off for Schottky and Frenkel pairs, nearly all in halides, and a like calculation of neutral oxygen vacancies was 0.8 eV off."}}, "run_times": {"this_property": ["Our DFT code, r²SCAN single point (22 atoms, 24 k-points): 18 s on 4 vCPUs (AMD EPYC).", "Our DFT code, HSE06 single point with band energies, 3 runs (22 atoms, 40 k-points): from 3.0 min (bands at 4 k-points) to 4.3 min (bands at 10 k-points) on 32 vCPUs (AMD EPYC), summing to 12 min.", "Our DFT code, r²SCAN single point with band energies (22 atoms, 48 k-points, bands at 4 k-points): 10 s on 16 vCPUs (AMD EPYC).", "Our DFT code, r²SCAN DFPT permittivity and Born charges with their ground state (22 atoms, 18 k-points): 3.5 min on 16 vCPUs (AMD EPYC).", "Our DFT code, r²SCAN DFPT Γ-point phonons with their ground state (22 atoms, 18 k-points): 26 min on 16 vCPUs (AMD EPYC).", "pydefect, finite-size charge corrections, 12 runs: 2 s each on 4 vCPUs (AMD EPYC), summing to 24 s.", "Its runs, timed or not, include those on the perfect crystal, and any on an element, but not those behind its hull of competing phases."]}}